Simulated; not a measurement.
{"series": "Decomposition of Cu(P(CH3)3)(L) in the gas", "what_changes": "the ligand L", "about": "These values are gathered from the members' own records, and the series may have further members that aren't given here. A pair of members is compared in the methods that have both. The methods disagree on it if two put it in opposite orders, each by more than any stated margin, and it's otherwise too close to tell if one is within that margin. Signs are counted likewise. A percentage is null where the mean size is within the margin. Agreement between methods doesn't show that they're right.", "quantities": [{"quantity": "log10 of the forward rate per second of the first step of decomposition, or of a ceiling on it, at 300 °C", "methods_and_checks": ["Single points in Gaussian bases in the DFT code, on PBE0-D3(BJ) structures, for the single steps that a search with the learned potential OrbMol-v2 found likeliest. Saddles have transition-state theory's rates, and bonds that break without one a ceiling, from rejoining at every collision. The rates are for 10 Pa of the vapour in 100 Pa of N2, and are forward ones alone, so less is lost where the products rejoin. Surfaces, chains and routes of several steps aren't counted, and can be far faster. Against 5 measured rates of silanes' and aluminium alkyls' eliminations at high pressure, the rates were off by a mean factor of 18.1 in ωB97M-V, 19.8 in PBE0-D3(BJ) and 86.0 in r²SCAN-D4. As free-energy barriers, in ωB97M-V, 8 differences between them of over 0.2 eV (0.68 on average) were 29% off, and 100% had the right sign. So ωB97M-V missed our pass mark (tenfold, with differences under 50% off and 85% right in sign). No transition metal's rate was checked, nor the slowing at low pressure."], "members": [{"member": "Cu(P(CH3)3)(acac)", "note": "In ωB97M-V at 300 °C the fastest is Cu(P(CH3)3)(acac) → Cu(acac) + P(CH3)3, which has only a ceiling. It's for single molecules, with no oligomer counted.", "ωB97M-V": 2.6, "PBE0-D3(BJ)": 1.4, "r²SCAN-D4": -0.6, "ωB97M(2)": 0.6, "CCSD(T)": 1.8}, {"member": "Cu(P(CH3)3)Cp", "note": "In ωB97M-V at 300 °C the fastest is Cu(P(CH3)3)Cp → CuCp + P(CH3)3, which has only a ceiling. It's for single molecules, with no oligomer counted. Its own record has doubts.", "ωB97M-V": -1.2, "PBE0-D3(BJ)": -2.7, "r²SCAN-D4": -5.7, "ωB97M(2)": -4.7, "CCSD(T)": -3.6}], "agreement": {"margin": 0.5, "all methods": {"on_each_member's_sign": {"agree": 1, "disagree": 1}, "on_each_pair's_order": {"agree": 1, "disagree": 0}}, "PBE0-D3(BJ) against ωB97M-V": {"on_each_member's_sign": {"agree": 2, "disagree": 0}, "on_each_pair's_order": {"agree": 1, "disagree": 0}, "mean_difference": -1.35, "mean_absolute_difference_as_percent_of_the_mean_size": 71.1, "mean_absolute_difference_in_changes_between_members_as_percent_of_their_mean_size": 7.9}, "r²SCAN-D4 against ωB97M-V": {"on_each_member's_sign": {"agree": 1, "disagree": 1}, "on_each_pair's_order": {"agree": 1, "disagree": 0}, "mean_difference": -3.85, "mean_absolute_difference_as_percent_of_the_mean_size": 202.6, "mean_absolute_difference_in_changes_between_members_as_percent_of_their_mean_size": 34.2}, "ωB97M(2) against ωB97M-V": {"on_each_member's_sign": {"agree": 2, "disagree": 0}, "on_each_pair's_order": {"agree": 1, "disagree": 0}, "mean_difference": -2.75, "mean_absolute_difference_as_percent_of_the_mean_size": 144.7, "mean_absolute_difference_in_changes_between_members_as_percent_of_their_mean_size": 39.5}, "CCSD(T) against ωB97M-V": {"on_each_member's_sign": {"agree": 2, "disagree": 0}, "on_each_pair's_order": {"agree": 1, "disagree": 0}, "mean_difference": -1.6, "mean_absolute_difference_as_percent_of_the_mean_size": 84.2, "mean_absolute_difference_in_changes_between_members_as_percent_of_their_mean_size": 42.1}}}]}